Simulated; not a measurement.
{"formula": "Ti5Mn3", "space_group": "P4/mmm", "property": "surface energy and work function", "of": {"face": "(1 0 1)", "termination": "half a plane of Mn, with Mn at 0.36 Å and Ti at 0.80 Å beneath it as cut"}, "method": {"name": "r²SCAN on a slab", "program": "dft"}, "notes": ["The cut leaves half of one plane on each side, and a face that ends in a whole plane can have very different values.", "The slab is bare and stoichiometric. A learned potential (PET-OMat) chose its cut and starting positions, from which r²SCAN relaxed it.", "The remaining notes are on the crystal's structure and ground state.", "r²SCAN can give a metal moments that are too large, or that the real one lacks, and can choose the wrong order."], "caution": "Some of these results are doubtful; see the notes after them.", "values": {"surface_energy_J_per_m2": null, "work_function_eV": null}, "structure": {"cell": {"a": 3.021, "c": 12.645}, "sites": [["Ti", "1a", 0, 0, 0], ["Ti", "2g", 0, 0, 0.2288], ["Ti", "2h", 0.5, 0.5, 0.3888], ["Mn", "1b", 0, 0, 0.5], ["Mn", "2h", 0.5, 0.5, 0.121]], "relaxed_in": "r²SCAN", "starting_structure": "a calculated one from the Alexandria database", "slab": {"atoms": 64, "thickness_A": 11.8, "surface_cell": {"a": 3.02, "b": 26.0, "gamma": 90.0}}}, "ground_state": {"method": "r²SCAN", "program": "dft", "energy_above_hull_meV_per_atom": 24, "magnetic_order": "ferrimagnetic"}, "notes_on_the_results": {"notes": ["The slab, or the cell that it's set against, may not have kept the crystal's state of spins and orbitals. So its figures are unreliable, and none is given as a value.", "The cut breaks 30.6 Ti–Mn (2.53 to 2.63 Å), 22.9 Ti–Ti (2.94 to 3.02 Å) and 10.2 Mn–Mn (3.02 to 3.06 Å) bonds per nm², for the two new faces together."], "on_the_method": {"known_error": "None applies, since it gives no value."}}, "run_times": {"this_property": ["The learned potential PET-OMat, first guess at the structure, which DFT may not use (8 atoms): 13 s on 4 vCPUs (Intel Xeon).", "The learned potential PET-OMat, screening and relaxations of candidate slabs, 3 runs (at most 96 atoms): from 33 s (1 face) to 2.7 min (15 faces) on 16 vCPUs (AMD EPYC), summing to 4.2 min.", "r²SCAN relaxation in a fixed cell, 5 runs (spin-polarised, cell with vacuum): from 22 s (8 atoms, 144 k-points, 4 steps) to 10 min (64 atoms, 24 k-points, 9 steps) on 16 vCPUs, summing to 23 min.", "r²SCAN single point (8 atoms, 324 k-points, spin-polarised, cell with vacuum): 71 s on 4 vCPUs (Intel Xeon).", "r²SCAN single point, 8 runs (spin-polarised): from 23 s (8 atoms, 1,944 k-points) to 5.7 min (64 atoms, 54 k-points, cell with vacuum) on 16 vCPUs, summing to 15 min.", "Together these used 11 vCPU-hours.", "These runs were for 5 cuts of its faces together."]}}